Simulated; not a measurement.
{"formula": "In2Si2O7", "space_group": "C2/m", "property": "surface energy and band edges", "of": {"face": "(0 0 1)", "termination": "half a plane of In, with 2 O at 1.00 Å beneath it as cut"}, "method": {"name": "r²SCAN on a slab, with HSE06 for the band edges that are marked so", "program": "dft", "known_error": "In our tests on ten faces, ionisation energies were on average 0.4 eV off in HSE06 and 0.8 in r²SCAN, and up to 1.1 and 1.7 too low (MgO), and seven faces' affinities 0.3 and 0.4 eV off on average, and up to 0.9 and 1.2; the surface energy is untested."}, "notes": ["The band edges are the crystal's own, and leave out the face's states in the gap.", "The cut leaves half of one plane on each side, and a face that ends in a whole plane can have very different values.", "The cut breaks 20.9 In–O (2.12 to 2.25 Å) bonds per nm², for the two new faces together.", "The slab is bare and stoichiometric. A learned potential (PET-OMat) chose its cut and starting positions, from which r²SCAN relaxed it, with its middle held. A reconstruction may have been missed.", "The remaining notes are on the crystal's structure and ground state.", "The gap in r²SCAN is typically 20 to 30% too narrow, by our tests."], "caution": "Some of these results are doubtful; see the notes after them.", "structure": {"cell": {"a": 6.65, "b": 8.634, "c": 4.711, "beta": 102.82}, "sites": [["In", "4g", 0, 0.3078, 0], ["Si", "4i", 0.2201, 0, 0.4101], ["O", "2c", 0, 0, 0.5], ["O", "4i", 0.3897, 0, 0.7171], ["O", "8j", 0.2349, 0.1558, 0.2186]], "relaxed_in": "r²SCAN", "starting_structure": "a measured one from the Crystallography Open Database", "slab": {"atoms": 110, "thickness_A": 23.0, "surface_cell": {"a": 6.65, "b": 8.63, "gamma": 90.0}}}, "values": {"surface_energy_J_per_m2": 1.36, "ionisation_energy_eV": 8.14, "electron_affinity_eV": 4.51, "ionisation_energy_hse06_eV": 8.92, "electron_affinity_hse06_eV": 4.21, "gap_at_face_eV": 2.99, "filled_surface_states_above_valence_top_eV": 0.64, "tensile_surface_stress_averaged_over_directions_N_per_m": -1.0, "outer_atoms_move_out_from_slab_middle_A": {"In": -1.24}}, "ground_state": {"method": "r²SCAN", "program": "dft", "energy_above_hull_meV_per_atom": 0, "magnetic_order": "none"}, "notes_on_the_results": {"notes": ["Relaxing forms new Si–O bonds of 1.62 Å.", "It moves In atoms by up to 1.3 Å, so the values are of a face that has rearranged, and may no longer end as it was cut."]}, "run_times": {"this_property": ["The learned potential PET-OMat, first guess at the structure, which DFT may not use (11 atoms): 11 s on 4 vCPUs (AMD EPYC).", "The learned potential PET-OMat, screening and relaxations of candidate slabs, 3 runs (at most 128 atoms): from 51 s (1 face) to 11 min (14 faces) on 16 vCPUs, summing to 13 min.", "r²SCAN relaxation in a fixed cell, 6 runs (cell with vacuum): from 26 s (22 atoms, 12 k-points, 6 steps) to 13 min (110 atoms, 6 k-points, 7 steps) on 16 vCPUs, summing to 17 min.", "r²SCAN single point, 6 runs: from 6 s (11 atoms, 100 k-points) to 23 s (33 atoms, 6 k-points, cell with vacuum) on 4 vCPUs (AMD EPYC), summing to 98 s.", "r²SCAN single point, 6 runs (cell with vacuum): from 11 s (33 atoms, 20 k-points) to 93 s (110 atoms, 12 k-points) on 16 vCPUs, summing to 3.0 min.", "r²SCAN single point with band energies, 3 runs (cell with vacuum): from 40 s (33 atoms, 20 k-points, bands at 38 k-points) to 4.5 min (110 atoms, 12 k-points, bands at 16 k-points) on 16 vCPUs (AMD EPYC), summing to 6.7 min.", "r²SCAN single point with band energies, 2 runs (11 atoms, bands at 1 k-point): 3 s (48 k-points) and 5 s (75 k-points) on 4 vCPUs (AMD EPYC).", "HSE06 single point with band energies (11 atoms, 48 k-points, bands at 3 k-points): 31 s on 16 vCPUs (AMD EPYC).", "HSE06 single point, 3 runs (cell with vacuum): from 1.9 min (22 atoms, 9 k-points) to 19 min (66 atoms, 4 k-points) on 16 vCPUs, summing to 24 min.", "Together these used 17 vCPU-hours.", "These runs were for 3 cuts of its faces together."]}}